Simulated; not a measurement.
{"material": "amorphous SiO₂/largely crystalline HfO₂ with an oxide layer of 50% Al and 50% Zr", "family": "dipole layers between amorphous silica and largely crystalline hafnia", "design": {"dopant": "Al", "codopant": "Zr", "share": 50}, "added_cations_1e14_per_cm2": {"Al": 3.63, "Zr": 3.63}, "method": "Learned potentials made this structure. NEP89 quenched the two films, and PET-MAD relaxed them, and then, with every mass set to 25 u, melted the middle of the stack at 5000 K, held it at 3200 K for 4.5 ps, cooled it to 1400 K in 9 ps and then to 100 K, and relaxed it. r²SCAN at 500 eV (PAW, Γ point, dipole correction) then relaxed it for up to 12 steps, towards 0.12 eV/Å. Atoms tagged 0 stayed where the potentials put them, and those tagged 2 moved as one body. The undoped stacks' and crystalline oxides' values were calculated beforehand in the DFT code, with the same PAW files. A threshold shift is the vacuum step of a blank, which is the same stack with a layer of HfO₂, less this stack's.", "check_against_measurements": "This method missed its check: for six elements, differences between mean shifts were 0.32 V off, where 0.25 was allowed and predicting no change gives 0.44. That supports a large change's direction, and not its size. The other quantities are unchecked. Measured with Al alone, in other stacks: +40 mV for each 10¹⁴/cm² (Suarez-Segovia et al., IEEE Electron Device Letters), and +0.12 V for 0.56 nm of its oxide (Zheng et al., IEEE Transactions on Electron Devices, 2022). No measured shift was compared for Zr.", "limits": "There is no silicon channel, gate metal or fixed charge, and the layer was put at the interface by hand. The potentials have no explicit long-range electrostatics. PET-MAD's energies favour large dipoles more than r²SCAN's do, so it probably exaggerates differences between layers. The slab's free faces can set its gap. The melt's height is fixed by an assumed volume for each oxide, which the added thickness mostly repeats.", "note": "This is one small glass. Its step scatters from glass to glass by 0.6 to 1.2 V, depending on the layer, so only the mean of many is a prediction. A state's shares are as the DFT code divides it among the atoms, and another division would give other shares.", "zero_of_the_shifts": "The blank only adds HfO₂ to HfO₂, which should shift nothing, yet its vacuum step lies 0.26 ± 0.05 V from that of the stack with no layer, for an unknown cause. So the zero of these shifts is unsure by about that much, and those from the blank were mostly more negative than the measured ones.", "threshold_shift_of_all_cells_V": {"mean": 0.092, "standard_error": 0.076, "cells": 128, "mean_from_the_stack_with_no_layer": 0.357}, "r2SCAN": {"vacuum_step_hafnia_less_silica_eV": -1.087, "slab_gap_eV": 4.205, "highest_filled_state_shares": {"O": 0.94, "Si": 0.01, "Hf": 0.04, "Al": 0.01, "Zr": 0.0}, "lowest_empty_state_shares": {"O": 0.39, "Si": 0.0, "Hf": 0.6, "Al": 0.0, "Zr": 0.0}, "threshold_shift_V": 0.136, "largest_force_left_eV_per_angstrom": 0.118, "dopants": {"Al": {"effective_coordination_number": 4.37, "oxygen_bond_angstrom": 1.79, "share_of_its_oxygens_on_Si": 0.2, "share_of_its_oxygens_on_Hf": 0.67}, "Zr": {"effective_coordination_number": 5.26, "oxygen_bond_angstrom": 2.088, "share_of_its_oxygens_on_Si": 0.28, "share_of_its_oxygens_on_Hf": 0.67}}, "Si_O_Si_bridges": 43, "oxygens_on_one_Si": 9, "O_O_bonds": 0}, "structure_from_the_learned_potentials": {"cell_angstrom": [10.5, 10.5, 29.0], "elements": "O O O O Si O O Si O O O Si O O Si O O Si O O O O O O O O O O Si O Si O Si O O Si O Si O O O O Si O Si O O Si O O Si Si Si O O Si O O O O O Si Si O Si Si O Si Si Si O O O O O O O O O O Hf Hf Hf Hf Hf O Hf O O Hf Hf O O O O O O O O Hf O O O Hf Hf O Hf O O Hf Hf O Hf O O Hf O O O O O O Hf O O Hf Hf Hf O O Hf Hf Hf O Hf O O O O O O O O O Al O O Al Zr O O Al O O Zr O O O Al Zr O O O O O Zr", "tags": "0100001010110000100011001011011001110111011010101010100011111110001101102121212122212111221212222211221212211112222121111221121121112222111112211111111111111111111111", "positions_angstrom": [[1.927, 1.31, 7.738], [7.574, 6.106, 12.213], [3.949, 4.829, 5.966], [0.362, 1.265, 5.617], [1.901, 1.433, 6.105], [4.692, 8.739, 5.482], [6.897, 5.824, 9.575], [2.369, 4.428, 6.096], [10.288, 1.781, 13.465], [0.579, 6.617, 7.54], [1.379, 4.247, 11.767], [6.433, 5.682, 11.164], [9.398, 4.539, 7.317], [5.057, 4.369, 8.167], [8.849, 8.543, 6.162], [2.846, 0.21, 5.59], [1.094, 8.419, 12.583], [0.757, 1.27, 8.854], [10.086, 7.746, 5.441], [2.122, 8.178, 5.961], [8.625, 0.693, 11.877], [9.757, 6.327, 13.753], [7.41, 8.107, 5.529], [7.438, 3.297, 8.543], [2.794, 2.425, 13.081], [5.612, 6.641, 6.776], [4.765, 7.853, 9.491], [2.547, 7.177, 10.724], [5.364, 5.053, 6.736], [9.419, 3.201, 11.395], [4.253, 1.855, 13.475], [6.166, 9.104, 7.6], [8.04, 3.655, 7.066], [1.074, 3.888, 14.368], [0.087, 4.836, 9.631], [9.74, 8.9, 9.117], [9.86, 1.13, 8.049], [9.006, 2.124, 12.57], [4.86, 1.1, 12.162], [0.931, 2.31, 10.02], [2.357, 2.89, 5.543], [8.496, 9.392, 10.011], [8.41, 7.087, 13.251], [6.804, 4.389, 6.255], [2.183, 3.943, 13.158], [1.598, 4.3, 7.552], [4.08, 9.025, 11.745], [5.981, 8.136, 6.293], [6.572, 9.594, 11.803], [1.528, 5.65, 5.342], [5.151, 10.227, 11.399], [9.491, 1.085, 6.462], [6.328, 4.284, 9.241], [8.904, 10.156, 6.01], [3.611, 9.394, 7.788], [0.962, 7.053, 6.023], [5.14, 3.118, 14.019], [0.008, 7.728, 10.064], [6.014, 4.073, 10.853], [0.525, 10.034, 9.267], [5.071, 6.475, 11.597], [8.162, 9.69, 11.58], [4.13, 7.601, 10.95], [8.875, 8.168, 7.736], [4.966, 9.235, 8.679], [0.256, 5.11, 8.055], [2.882, 8.758, 15.876], [0.309, 3.659, 10.738], [3.306, 9.262, 6.189], [1.169, 7.844, 11.145], [5.133, 10.429, 9.767], [8.444, 2.309, 6.242], [2.562, 6.6, 23.596], [2.552, 0.147, 20.084], [2.558, 1.351, 23.599], [6.379, 10.063, 16.182], [6.06, 9.04, 23.655], [2.307, 2.548, 19.258], [4.307, 1.39, 21.645], [4.194, 0.793, 14.679], [9.56, 5.229, 22.125], [4.31, 2.644, 23.229], [0.811, 7.892, 23.227], [8.922, 4.196, 17.945], [7.809, 7.893, 23.226], [10.216, 8.442, 15.996], [0.986, 6.47, 19.301], [9.549, 0.17, 20.062], [7.809, 1.393, 21.644], [0.81, 2.642, 23.228], [0.816, 1.188, 19.482], [2.561, 9.041, 23.658], [9.332, 0.558, 15.966], [0.812, 4.114, 21.839], [0.806, 1.392, 21.643], [2.56, 3.792, 23.656], [9.559, 6.597, 23.597], [7.807, 6.642, 21.642], [4.785, 6.68, 15.171], [3.352, 6.816, 16.553], [6.058, 6.599, 23.597], [9.56, 3.788, 23.65], [5.048, 7.785, 17.462], [2.562, 10.479, 22.13], [9.635, 9.388, 17.602], [6.06, 1.35, 23.599], [6.06, 5.229, 22.126], [1.226, 5.182, 17.748], [9.431, 5.389, 19.636], [7.859, 6.95, 19.349], [4.093, 1.358, 19.523], [7.81, 9.366, 21.839], [6.06, 10.479, 22.129], [9.561, 9.037, 23.65], [6.061, 3.791, 23.654], [8.005, 1.498, 19.583], [4.308, 6.64, 21.64], [6.123, 8.038, 19.737], [5.908, 5.403, 20.078], [4.231, 0.122, 17.914], [6.39, 4.893, 15.159], [4.31, 4.114, 21.839], [4.31, 7.891, 23.227], [2.223, 2.133, 16.537], [0.775, 10.472, 17.916], [7.81, 2.644, 23.227], [6.044, 9.497, 18.042], [3.098, 0.269, 16.174], [4.31, 9.364, 21.84], [2.61, 5.528, 20.099], [2.82, 3.794, 17.666], [4.362, 6.846, 19.525], [9.562, 10.479, 22.127], [0.814, 9.365, 21.84], [2.56, 5.228, 22.127], [7.81, 4.115, 21.838], [6.039, 0.481, 19.852], [7.09, 5.547, 17.945], [4.659, 3.009, 18.448], [2.579, 7.516, 18.547], [4.32, 5.44, 18.069], [9.56, 1.347, 23.6], [0.809, 6.64, 21.642], [1.413, 0.095, 14.997], [5.843, 4.353, 18.631], [1.645, 6.659, 15.353], [7.192, 2.431, 16.165], [4.567, 4.915, 14.609], [0.319, 1.848, 15.346], [7.71, 8.132, 17.653], [7.842, 2.78, 13.424], [6.805, 3.244, 14.71], [7.529, 7.493, 14.53], [10.02, 3.457, 16.372], [1.163, 8.586, 14.721], [7.287, 3.239, 18.862], [8.802, 8.488, 12.471], [3.347, 5.018, 13.324], [7.62, 0.782, 16.283], [0.063, 5.383, 15.391], [9.866, 7.875, 19.046], [3.425, 4.642, 15.96], [9.021, 5.769, 16.57], [7.918, 0.218, 18.04], [9.748, 2.529, 19.0], [6.69, 6.734, 16.115]]}, "structure_after_r2SCAN": {"cell_angstrom": [10.5, 10.5, 29.0], "elements": "O O O O Si O O Si O O O Si O O Si O O Si O O O O O O O O O O Si O Si O Si O O Si O Si O O O O Si O Si O O Si O O Si Si Si O O Si O O O O O Si Si O Si Si O Si Si Si O O O O O O O O O O Hf Hf Hf Hf Hf O Hf O O Hf Hf O O O O O O O O Hf O O O Hf Hf O Hf O O Hf Hf O Hf O O Hf O O O O O O Hf O O Hf Hf Hf O O Hf Hf Hf O Hf O O O O O O O O O Al O O Al Zr O O Al O O Zr O O O Al Zr O O O O O Zr", "tags": "0100001010110000100011001011011001110111011010101010100011111110001101102121212122212111221212222211221212211112222121111221121121112222111112211111111111111111111111", "positions_angstrom": [[1.927, 1.31, 7.738], [7.609, 6.11, 12.146], [3.949, 4.829, 5.966], [0.362, 1.265, 5.617], [1.901, 1.433, 6.105], [4.692, 8.739, 5.482], [6.891, 5.826, 9.547], [2.369, 4.428, 6.096], [10.02, 1.734, 13.39], [0.579, 6.617, 7.54], [1.12, 4.256, 11.797], [6.435, 5.681, 11.137], [9.398, 4.539, 7.317], [5.057, 4.369, 8.167], [8.849, 8.543, 6.162], [2.846, 0.21, 5.59], [1.032, 8.244, 12.512], [0.757, 1.27, 8.854], [10.086, 7.746, 5.441], [2.122, 8.178, 5.961], [8.347, 0.707, 11.764], [9.675, 6.501, 13.833], [7.41, 8.107, 5.529], [7.438, 3.297, 8.543], [2.527, 2.347, 12.98], [5.612, 6.641, 6.776], [4.774, 7.835, 9.466], [2.537, 7.055, 10.633], [5.364, 5.053, 6.736], [9.246, 3.139, 11.257], [3.958, 1.727, 13.391], [6.166, 9.104, 7.6], [8.04, 3.655, 7.066], [0.816, 3.808, 14.341], [0.028, 4.834, 9.613], [9.716, 8.892, 9.118], [9.86, 1.13, 8.049], [8.779, 2.111, 12.452], [4.67, 1.025, 12.106], [0.895, 2.324, 10.011], [2.357, 2.89, 5.543], [8.45, 9.325, 10.014], [8.295, 7.128, 13.251], [6.804, 4.389, 6.255], [1.937, 3.869, 13.15], [1.598, 4.3, 7.552], [3.952, 8.962, 11.668], [5.981, 8.136, 6.293], [6.439, 9.488, 11.768], [1.528, 5.65, 5.342], [5.032, 10.161, 11.371], [9.491, 1.085, 6.462], [6.33, 4.282, 9.233], [8.904, 10.156, 6.01], [3.611, 9.394, 7.788], [0.962, 7.053, 6.023], [4.875, 2.944, 13.964], [-0.003, 7.686, 9.988], [6.019, 4.075, 10.841], [0.487, 10.035, 9.273], [5.063, 6.45, 11.58], [8.025, 9.664, 11.546], [4.095, 7.535, 10.897], [8.875, 8.168, 7.736], [4.966, 9.235, 8.679], [0.256, 5.11, 8.055], [2.506, 8.553, 15.744], [0.164, 3.631, 10.698], [3.306, 9.262, 6.189], [1.153, 7.701, 11.075], [5.088, 10.431, 9.753], [8.444, 2.309, 6.242], [2.081, 6.391, 23.449], [2.061, -0.032, 19.932], [2.077, 1.142, 23.452], [5.917, 9.89, 16.067], [5.579, 8.831, 23.507], [1.84, 2.37, 19.082], [3.826, 1.182, 21.497], [3.816, 0.612, 14.533], [9.08, 5.02, 21.977], [3.829, 2.435, 23.081], [0.33, 7.684, 23.079], [8.397, 3.957, 17.769], [7.328, 7.684, 23.079], [9.921, 8.164, 16.094], [0.56, 6.281, 19.145], [9.078, -0.037, 19.9], [7.328, 1.184, 21.496], [0.329, 2.434, 23.08], [0.337, 1.044, 19.345], [2.08, 8.832, 23.511], [8.885, 0.277, 15.779], [0.331, 3.905, 21.691], [0.325, 1.183, 21.495], [2.08, 3.583, 23.509], [9.078, 6.388, 23.449], [7.326, 6.434, 21.494], [4.514, 6.512, 15.129], [3.024, 6.648, 16.434], [5.577, 6.391, 23.449], [9.079, 3.58, 23.502], [4.606, 7.632, 17.428], [2.082, 10.27, 21.982], [9.205, 9.19, 17.57], [5.579, 1.142, 23.452], [5.579, 5.02, 21.978], [0.833, 5.061, 17.494], [8.957, 5.164, 19.428], [7.41, 6.74, 19.25], [3.606, 1.163, 19.373], [7.329, 9.157, 21.691], [5.579, 10.271, 21.982], [9.08, 8.828, 23.502], [5.58, 3.582, 23.506], [7.521, 1.305, 19.448], [3.827, 6.432, 21.492], [5.7, 7.856, 19.649], [5.453, 5.217, 19.942], [3.773, -0.06, 17.778], [6.142, 4.766, 14.98], [3.829, 3.905, 21.692], [3.829, 7.682, 23.079], [1.825, 1.915, 16.376], [0.293, 10.394, 17.749], [7.33, 2.435, 23.08], [5.587, 9.33, 17.93], [2.701, 0.05, 15.995], [3.829, 9.155, 21.692], [2.112, 5.294, 19.945], [2.405, 3.59, 17.477], [3.933, 6.689, 19.4], [9.081, 10.27, 21.98], [0.333, 9.156, 21.693], [2.08, 5.02, 21.979], [7.329, 3.907, 21.69], [5.566, 0.28, 19.712], [6.631, 5.357, 17.817], [4.195, 2.82, 18.305], [2.135, 7.345, 18.455], [3.868, 5.265, 17.974], [9.079, 1.138, 23.452], [0.328, 6.431, 21.495], [0.988, -0.156, 14.885], [5.362, 4.178, 18.496], [1.378, 6.441, 15.227], [6.911, 2.269, 16.02], [4.332, 4.759, 14.523], [-0.098, 1.578, 15.302], [7.289, 7.946, 17.553], [7.616, 2.799, 13.28], [6.554, 3.122, 14.571], [7.268, 7.428, 14.439], [9.669, 3.247, 16.299], [0.73, 8.3, 14.635], [6.775, 3.032, 18.732], [8.697, 8.562, 12.537], [3.141, 4.912, 13.241], [7.197, 0.573, 16.141], [-0.206, 5.19, 15.43], [9.411, 7.676, 19.0], [3.178, 4.397, 15.839], [8.524, 5.524, 16.35], [7.47, 0.048, 17.894], [9.242, 2.345, 18.874], [6.44, 6.58, 15.992]]}, "run_times": ["melt and quench of 2 cells with the learned potential PET-MAD, 64 runs (166 atoms): 2,160 to 4,729 s each on 4 vCPUs (Intel Xeon).", "r²SCAN relaxation, 128 runs (166 atoms): 83 to 837 s each on 16 vCPUs (AMD EPYC, Intel Xeon).", "HSE06 single point, 4 runs (166 atoms): 379 to 714 s each on 16 vCPUs (AMD EPYC, Intel Xeon)."]}